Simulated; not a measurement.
{"formula": "Gd2BiO2", "space_group": "I4/mmm", "property": "a calculation that gave no result", "of": {"calculation": "a search for hops in a learned potential", "settings": {"ion": "O", "by": "vacancy"}}, "method": {"name": "a search for hops in a learned potential, for the crystal as relaxed in r²SCAN", "program": "UPET 0.3.1, and the DFT code"}, "notes": ["The remaining notes are on the crystal's structure and ground state.", "Without a U, r²SCAN can turn an insulating oxide or halide with moments into a metal.", "r²SCAN can choose the wrong magnetic order in a metal."], "structure": {"cell": {"a": 3.908, "c": 13.643}, "sites": [["Gd", "4e", 0, 0, 0.3335], ["Bi", "2a", 0, 0, 0], ["O", "4d", 0, 0.5, 0.25]], "relaxed_in": "r²SCAN", "starting_structure": "a calculated one from the Materials Project"}, "ground_state": {"method": "r²SCAN", "program": "dft", "energy_above_hull_meV_per_atom": 0, "magnetic_order": "antiferromagnetic"}, "notes_on_the_results": {"notes": ["No barrier is given for O by vacancies, since the search in the learned potential failed to reach the saddle of a hop that may decide the barrier. So DFT had no sound path to calculate. The search ran in the learned potential PET-OMat, in a supercell of 80 atoms that repeats every 11.1 Å, with the crystal's lattice held. The vacancy and its saddles were then relaxed again in a cell of 320 atoms (20.8 Å), whose energies are given. In PET-OMat the perfect supercell is slightly unstable: relaxed from small random shifts, its atoms end up to 0.27 Å from their sites, and its energy falls by 2.4 meV per atom, or 0.19 eV in all. The hops are those of the distorted supercell, with one of each kind standing for the rest. Energies are counted from the vacancy's lowest form. The lowest hop is one of 3.91 Å along a, with its saddle at 3.61 eV. Of 2 candidate hops, 1 was followed to a saddle. As the potential relaxes them, without DFT, the hops that it followed to a saddle cross the crystal in the ab plane at 3.61 eV, which is at best an upper limit. That figure doesn't count as a value. Halfway along, and roughly relaxed by the potential in the smaller cell, one hop whose saddle wasn't reached lies at 1.00 eV. The search broke down there, so that is no result. Every barrier, place, length and energy here, but the perfect crystal's, comes from structures that the learned potential relaxed and DFT didn't. Fixed settings of the search for hops, unless a run says otherwise: BFGS relaxes the defect's forms to 0.015 eV/Å or for 150 steps, whichever comes first. A band starts with 5 to 9 images between its ends, and has springs of 1 eV/Å² and the improved tangent. FIRE moves it to 0.3 eV/Å or for 25 steps, and then, with its top image climbing and looser limits for the others, to 0.04 eV/Å or for 80 steps. A band that passes a resting place is split there. A top image that hasn't settled is then moved on its own, by BFGS. A hop is given up if its ends relax to other places, if over 0.12 eV/Å is left on its top image, or if an atom jumps over 2.2 Å between images. In a larger cell BFGS relaxes each form and saddle to 0.01 eV/Å or for 110 steps, with a saddle kept from moving along its band. Any band still running 120 minutes into the search is stopped, and so is any relaxation at 180 minutes. Within one search, any second potential only recalculates the energies, with no atom moved, and its figures aren't given here."]}, "run_times": {"this_calculation": ["The learned potential PET-OMat, relaxations and nudged elastic bands for a vacancy's hops (79 atoms, at least 1 path, minima and saddles relaxed again with 319 atoms): 9.1 min on 16 vCPUs (AMD EPYC)."]}}